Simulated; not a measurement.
{"formula": "La5ZnGa4", "space_group": "P4/mmm", "property": "electric field gradients and quadrupole couplings", "method": {"name": "r²SCAN", "program": "dft", "known_error": "In our tests on 74 crystals, 83 quadrupole couplings of various elements lay typically 10% from the measured ones, and within 25% four times in five, though small ones can be far off."}, "notes": ["The gradients are for atoms at rest. Vzz is the tensor's principal value of largest size. A coupling is the size of eQVzz/h, for the isotope's tabulated quadrupole moment Q (Stone, IAEA, INDC(NDS)-0833, 2021). A site's number counts its element's sites in the structure's order.", "At La1, La2, La3 and Zn, a coarser mesh of k-points may change the gradient by up to a quarter, or by 0.04 × 10²¹ V/m² where it is small."], "values": {"sites": {"La1": {"Vzz_1e21_V_per_m2": -1.79, "asymmetry": 0.0, "isotope": "139La", "quadrupole_coupling_size_MHz": 8.91, "highest_NQR_line_MHz": 1.91}, "La2": {"Vzz_1e21_V_per_m2": -2.62, "asymmetry": 0.0, "isotope": "139La", "quadrupole_coupling_size_MHz": 13.0, "highest_NQR_line_MHz": 2.79}, "La3": {"Vzz_1e21_V_per_m2": -0.92, "asymmetry": 0.0, "isotope": "139La", "quadrupole_coupling_size_MHz": 4.57, "highest_NQR_line_MHz": 0.979}, "Zn": {"Vzz_1e21_V_per_m2": 1.31, "asymmetry": 0.0, "isotope": "67Zn", "quadrupole_coupling_size_MHz": 3.86, "highest_NQR_line_MHz": 1.16}, "Ga1": {"Vzz_1e21_V_per_m2": -0.87, "asymmetry": 0.0, "Vzz_axis": "along c", "isotope": "69Ga", "quadrupole_coupling_size_MHz": 3.61, "highest_NQR_line_MHz": 1.8}, "Ga2": {"Vzz_1e21_V_per_m2": -2.2, "asymmetry": 0.0, "Vzz_axis": "along c", "isotope": "69Ga", "quadrupole_coupling_size_MHz": 9.08, "highest_NQR_line_MHz": 4.54}}}, "structure": {"cell": {"a": 3.744, "c": 19.116}, "sites": [["La", "1a", 0, 0, 0], ["La", "2g", 0, 0, 0.2004], ["La", "2g", 0, 0, 0.4], ["Zn", "1d", 0.5, 0.5, 0.5], ["Ga", "2h", 0.5, 0.5, 0.1002], ["Ga", "2h", 0.5, 0.5, 0.3031]], "relaxed_in": "r²SCAN", "starting_structure": "a calculated one from the Alexandria database"}, "ground_state": {"method": "r²SCAN", "program": "dft", "energy_above_hull_meV_per_atom": 59, "magnetic_order": "none"}, "notes_on_the_results": {"notes": ["By Löwdin's projections, Ga1's p orbital along the axis of Vzz holds 0.72 electrons, and the two across it 0.70 each on average; Ga2's p orbital along the axis of Vzz holds 0.78 electrons, and the two across it 0.70 each on average. These counts move charge from anions to cations, so they compare only between sites with like neighbours, and to about 0.03 electron. In our tests an imbalance of under 0.2 electron followed the gradient poorly."]}, "run_times": {"this_property": ["r²SCAN single point with electric field gradients, 2 runs (10 atoms): 15 s (864 k-points) and 18 s (1,452 k-points) on 16 vCPUs (AMD EPYC).", "r²SCAN single point (10 atoms, 507 k-points): 54 s on 4 vCPUs (AMD EPYC).", "Together these used 12 vCPU-minutes."]}}